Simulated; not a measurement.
{"formula": "Cm4BCl5", "space_group": "C2/m", "property": "relaxed structure and formation energy", "method": {"name": "r²SCAN+rVV10", "program": "dft", "known_error": "On compounds of Pa to Cm in our tests, with or without rVV10, it missed over 50 measured formation enthalpies by 0.07 to 0.08 eV per atom and 147 volumes by 2.2% on average."}, "notes": ["DFT took every step of the relaxation. No distortion of lower symmetry was looked for, except any that an order of spins or orbitals brings, so the crystal may be unstable against one.", "The values with spin–orbit coupling rest on a further run, with no atom moved and the spins started along c. All the others leave it out. With Pa to Cm we haven't tested the coupling's effect on the formation energy against measurement, and it can differ much between functionals and between programs.", "The hull is built from a list of measured and predicted phases of these elements, in the same method. Most of those were relaxed by a learned potential and then loosely by DFT, which in a few left the potential's cell as it was.", "In our tests the cohesive energies of Th to Cm missed by up to 1 eV per atom.", "The density takes Cm's mass number as 247.", "A label such as Cm1 counts that element's sites, in the structure's order.", "Our list of phases has no other structure of this formula, so none was compared.", "Nearly all the compounds of Cm from which the hull is built are copies of like elements' compounds, so a missing competing phase is likelier than usual.", "Curium has no stable isotope, so this crystal is radioactive.", "Without a U, r²SCAN+rVV10 can turn an insulating oxide or halide with moments into a metal."], "caution": "Some of these results are doubtful; see the notes after them.", "structure": {"cell": {"a": 17.339, "b": 3.884, "c": 7.907, "beta": 105.2}, "sites": [["Cm", "4i", 0.1508, 0, 0.0853], ["Cm", "4i", 0.5017, 0, 0.2216], ["B", "2a", 0, 0, 0], ["Cl", "2c", 0, 0, 0.5], ["Cl", "4i", 0.3294, 0, 0.1666], ["Cl", "4i", 0.3286, 0, 0.6515]], "relaxed_in": "r²SCAN+rVV10", "before_relaxation": {"source": "a guess, made by putting other elements into another crystal's structure, with its cell estimated from like compounds, by learned potentials and a fit to DFT's volumes", "space_group": "C2/m", "cell": {"a": 17.556, "b": 3.909, "c": 8.005, "beta": 104.2}, "sites": [["Cm", "4i", 0.1483, 0, 0.0862], ["Cm", "4i", 0.4992, 0, 0.2201], ["B", "2a", 0, 0, 0], ["Cl", "2c", 0, 0, 0.5], ["Cl", "4i", 0.3297, 0, 0.1527], ["Cl", "4i", 0.3353, 0, 0.663]]}}, "values": {"formation_energy_eV_per_atom": -1.839, "energy_above_hull_meV_per_atom": 16, "cohesive_energy_eV_per_atom": 4.78, "band_gap_eV": 0.0, "states_at_fermi_level_per_eV_per_atom": 0.11, "unenhanced_sommerfeld_coefficient_mJ_per_K2_per_mol_of_atoms": 0.26, "density_g_per_cm3": 7.6, "volume_Å3_per_atom": 25.69, "magnetic_order": "antiferromagnetic", "kind_of_order_is_decided_in_this_method": true, "net_moment_μB_per_formula_unit": 0.0, "formation_energy_with_spin_orbit_eV_per_atom": -1.815, "band_gap_with_spin_orbit_eV": 0.0, "states_at_fermi_level_with_spin_orbit_per_eV_per_atom": 0.08, "dimensions_of_bonding": 3, "is_polar": false, "nearest_neighbours_Å": {"Cm–B": 2.52, "Cm–Cl": 2.8}, "neighbours": {"Cm1": "1 B at 2.52 Å and 5 Cl (2 at 2.80, 2 at 2.87 and 1 at 2.99 Å) [CmBCl₅ octahedron, angles 81 to 97°]", "Cm2": "2 B at 2.61 Å and 4 Cl (1 at 2.85, 1 at 2.90 and 2 at 2.94 Å) [CmB₂Cl₄ octahedron, angles 83 to 96°]", "B": "6 Cm (2 at 2.52 and 4 at 2.61 Å)", "Cl1": "4 Cm at 2.94 Å", "Cl2": "4 Cm (2 at 2.87, 1 at 2.90 and 1 at 2.99 Å)", "Cl3": "3 Cm (2 at 2.80 and 1 at 2.85 Å)"}, "shortest_distances_of_other_pairs_Å": {"Cm–Cm": 3.49}, "lowest_mixture_of_other_formulas": [{"formula": "Cm3BCl3", "space_group": "I4_132", "share_of_atoms": 0.7, "formation_energy_eV_per_atom": -1.648, "structure_is_by_analogy": true}, {"formula": "CmCl3", "space_group": "P6_3/m", "share_of_atoms": 0.267, "formation_energy_eV_per_atom": -2.631}, {"formula": "Cm", "share_of_atoms": 0.033}], "energy_above_that_mixture_meV_per_atom": 16}, "notes_on_the_results": {"notes": ["The states at the Fermi level are averaged over about 0.1 eV. Its bands overlap so little that this average may be what gives it most of them, so they and the Sommerfeld coefficient are only rough.", "Through its 5 Cl, Cm1 shares edges with 4 Cm, and corners with 5 Cm (Cm–Cl–Cm 78 to 176°). Through its 4 Cl, Cm2 shares an edge with 1 Cm, and corners with 9 Cm (Cm–Cl–Cm 78 to 180°). That count leaves out B.", "The formation energy is relative to antiferromagnetic distorted double hcp Cm, α-rhombohedral B and Cl₂ molecules.", "The relaxed crystal is itself among the listed phases, one built by analogy with a form of Sm₄BCl₅.", "It has no gap, as the valence and conduction bands overlap, by at least 0.06 eV.", "With spin–orbit coupling it has no gap, as the valence and conduction bands overlap by at least 0.05 eV. Without it there is none, as they overlap by at least 0.06 eV. The two overlaps come from different k-points, so a change in them needn't all be the coupling's.", "r²SCAN+rVV10 can choose the wrong magnetic order in a metal."]}, "run_times": {"relaxation_and_ground_state": ["r²SCAN+rVV10 single point (10 atoms, 36 k-points, spin-polarised): 1.7 min on 4 vCPUs (Intel Xeon).", "r²SCAN+rVV10 single point, 30 runs (spin-polarised): from 23 s (10 atoms, 135 k-points, light settings) to 2.7 min (20 atoms, 225 k-points) on 16 vCPUs, summing to 30 min.", "r²SCAN+rVV10 relaxation, 2 runs (spin-polarised): 3.5 min (10 atoms, 160 k-points, 8 steps) and 6.8 min (20 atoms, 80 k-points, 7 steps) on 16 vCPUs (Intel Xeon).", "r²SCAN+rVV10 single point with band energies, 3 runs (20 atoms, 225 k-points, spin-polarised): from 3.0 min (bands at 30 k-points) to 3.9 min (bands at 131 k-points) on 16 vCPUs (Intel Xeon), summing to 10 min.", "r²SCAN+rVV10 single point with density of states (20 atoms, 48 k-points, 384-point k-mesh for the density of states, spin-polarised): 1.9 min on 16 vCPUs (Intel Xeon).", "r²SCAN+rVV10+SOC single point with density of states (20 atoms, 48 k-points, 384-point k-mesh for the density of states): 23 min on 16 vCPUs (Intel Xeon).", "r²SCAN+rVV10+SOC single point with band energies (20 atoms, 48 k-points, bands at 13 k-points): 20 min on 16 vCPUs (Intel Xeon).", "Together these used 26 vCPU-hours."]}}